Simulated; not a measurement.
{"formula": "Sr3CaHf4O12", "space_group": "Pm", "property": "point defect", "of": {"defect": "Ca vacancy"}, "method": {"name": "DD-RSH-CAM supercell at one k-point, with the atoms held where r²SCAN left them after a search in PBEsol, and corrected for its size", "program": "VASP 6.6.1, with our DFT code for the band gap and the permittivities, and pydefect 0.10.1 for the correction"}, "notes": ["Charges from +2 to −2 were calculated, in a supercell of 80 atoms whose images lie 11.4 Å apart. There, at one mean-value k-point, away from Γ, VASP relaxed 44 defect structures with PBEsol, and then, with r²SCAN, the best at each charge that the defect held. A relaxation stops, often at its first step in the second functional, once it is predicted to gain under 4 meV more in the first or 8 meV in the second, and that gain is counted. One that runs out of steps may have up to 50 meV left. The size correction (after Kumagai and Oba) uses a static permittivity of 26 to 33 by axis.", "At a charge of 0 or above, the vacancy's holes can bond the anions around it in many ways. So further starting structures brought those anions together, or moved one towards the empty site. The most promising new structures, if any, were also relaxed in r²SCAN, and count where it finds them clearly lower. A still lower one isn't ruled out.", "Only the nearest neighbours are listed, so longer bonds may be left out.", "The remaining notes are on the crystal's structure and ground state.", "The gap in r²SCAN is typically 20 to 30% too narrow, by our tests."], "caution": "Some of these results are doubtful; see the notes after them.", "structure": {"cell": {"a": 5.718, "b": 8.121, "c": 5.782, "beta": 90.16}, "sites": [["Sr", "1a", 0, 0, 0], ["Sr", "1a", 0.4846, 0, 0.507], ["Sr", "1b", 0.4981, 0.5, 0.4436], ["Ca", "1b", 0.9856, 0.5, 0.9306], ["Hf", "2c", 0.4928, 0.2525, 0.9738], ["Hf", "2c", 0.9938, 0.2519, 0.4712], ["O", "1a", 0.5635, 0, 0.9655], ["O", "1a", 0.9202, 0, 0.4485], ["O", "1b", 0.0655, 0.5, 0.5124], ["O", "1b", 0.3994, 0.5, 0.9856], ["O", "2c", 0.2092, 0.2093, 0.757], ["O", "2c", 0.2846, 0.2158, 0.2631], ["O", "2c", 0.7085, 0.2872, 0.6882], ["O", "2c", 0.7877, 0.3009, 0.1794]], "relaxed_in": "r²SCAN", "starting_structure": "a calculated one from the Materials Project"}, "values": {"host_band_gap_eV": 7.3, "stable_charges": null, "transition_levels": [{"charges": "+2/+1", "above_valence_band_eV": 1.08, "below_conduction_band_eV": 6.22}, {"charges": "+1/-1", "above_valence_band_eV": null, "below_conduction_band_eV": null}, {"charges": "-1/-2", "above_valence_band_eV": 2.11, "below_conduction_band_eV": 5.19}]}, "ground_state": {"method": "r²SCAN", "program": "our DFT code", "energy_above_hull_meV_per_atom": 8, "magnetic_order": "none"}, "notes_on_the_results": {"notes": ["VASP then ran DD-RSH-CAM on six of the defect's structures and on the perfect cell, with the atoms held. Those are the states that were stable in r²SCAN or might become so, and the hybrid hasn't tested any other charge. The valence-band top is the perfect cell's highest level, moved by r²SCAN's step from its k-point to the true top, and the gap of 7.3 eV is DD-RSH-CAM's by our DFT code. These values leave out spin–orbit coupling, which narrows the ground state's gap by 0.09 eV. DD-RSH-CAM's share of exact exchange falls from 100% at short range to 24% at long range, which is the inverse of the crystal's electronic permittivity, and is half way between at 0.3 Å. Where a band edge is made of d levels whose shell isn't full, DD-RSH-CAM's gap can be far too wide: by 1 to 3 eV in the monoxides from MnO to NiO (Liu et al., 2020, J. Phys.: Condens. Matter 32, 015502). In our tests it is 0.7 eV too wide in TiO₂, whose shell is empty, and in LiCoO₂, whose cobalt has no moment, it is 6.5 eV where HSE06 gives 4.2.", "The study in r²SCAN has these doubts. The closed shell at a charge of 0 came out unstable beside a stable open one, from whose structure it wasn't started. So a lower form or spin of it may have been missed, and its energy and levels aren't settled. With the Fermi level at the valence-band top, Hf on Ca's site and a distant vacancy of Hf together cost 3.9 eV less, so there this vacancy may turn into such a pair. By this method a hole also traps itself in the perfect crystal, by 0.63 eV, so no more than the rest of its depth binds it to the defect. The hybrid ran only on its structures, so a level beside a charge of 0 isn't settled here either.", "As the Fermi level rises through the gap, the defect's charge seems to go from +2 to +1, then −1, then −2. (+2/+1) lies 1.08 eV above the valence-band top and 6.22 eV below the conduction-band bottom. (+1/−1) isn't settled, and came out 1.95 eV above the valence-band top and 5.35 eV below the conduction-band bottom. It takes more than one electron at once (negative U), and there the charge 0 lies 0.61 eV higher. (−1/−2) lies 2.11 eV above the valence-band top and 5.19 eV below the conduction-band bottom.", "Counting from the valence-band top, the study from r²SCAN's energies, in HSE06's gap of 5.9 eV, has (+2/+1) at 0.28 eV; (+1/−1) unsettled at 0.91 eV; (−1/−2) at 1.22 eV. That puts (+2/+1) 5.62 eV and (−1/−2) 4.69 eV below HSE06's conduction-band bottom. That study's energy at a charge of −1 isn't plain r²SCAN's, whose self-interaction tends to spread a carrier. The trapped hole's energy is taken from its orbital, as calculated in the same structure without that carrier. Not all of that study's levels are settled.", "At a charge of −2, its 8 nearest O (at first 2.39 to 2.87 Å away) move about 0.2 Å outwards. At a charge of −1, with one unpaired electron and 79% of the atoms' spin on one O, its 8 nearest O (at first 2.39 to 2.87 Å away) move about 0.2 Å outwards. At a charge of +1, with one unpaired electron and 93% of the atoms' spin on two O, one O atom nearby moves 1.0 Å, and then has 1 O at 1.35 Å, while 2 other O atoms move 0.5 to 1.0 Å. At a charge of +2, one O atom nearby moves 2.1 Å towards the site, and then has 2 O at 1.50 Å.", "At a charge of +2, DD-RSH-CAM leaves a force of 2.2 eV/Å, net of any in the perfect cell, on an atom, so that state might gain up to some tenths of an eV by relaxing. With self-interaction taken out, the study in r²SCAN traps a hole 1.22 eV from the valence-band top, at a charge of −1. Methods can differ by half an eV or more on such a carrier, even on one structure.", "In the study in r²SCAN, the last hole at a charge of +2 is bound hardly more deeply, if at all, than one that traps itself in the perfect crystal, which gains 0.63 eV with its self-interaction avoided. So it may belong or pass to the host, and that charge may not be stable."], "on_the_method": {"known_error": "This sort of defect wasn't checked systematically, but donors' levels deeper than 0.1 eV were 0.4 eV from measured ones on average, and anion vacancies' 0.2 eV."}}, "run_times": {"this_property": ["Our DFT code, r²SCAN DFPT permittivity and Born charges with their ground state (20 atoms, 36 k-points, further k-points of its own for the field's response): 27 s on 16 vCPUs (AMD EPYC).", "Our DFT code, RPA@r²SCAN dielectric matrix at one q-point with its ground state (20 atoms, 2 k-points, 1,120 empty bands, 150 eV screening cutoff): 31 s on 16 vCPUs (Intel Xeon).", "Our DFT code, DD-RSH-CAM single point (20 atoms, 24 k-points): 1.7 min on 16 vCPUs (Intel Xeon 6975P-C).", "Our DFT code, DD-RSH-CAM's screened stand-in single point with band energies (20 atoms, 24 k-points, bands at 1 k-point): 1.8 min on 16 vCPUs (Intel Xeon).", "Our DFT code, r²SCAN single point (20 atoms, 36 k-points): 29 s on 4 vCPUs (Intel Xeon).", "Our DFT code, HSE06 single point with band energies (20 atoms, 24 k-points, bands at 1 k-point): 89 s on 16 vCPUs (Intel Xeon).", "Our DFT code, r²SCAN single point with band energies (20 atoms, 64 k-points, bands at 4 k-points): 43 s on 4 vCPUs (Intel Xeon).", "Our DFT code, r²SCAN DFPT Γ-point phonons, permittivity and Born charges with their ground state (20 atoms, 36 k-points, further k-points of its own for the field's response): 1.8 min on 16 vCPUs (Intel Xeon).", "pydefect, finite-size charge corrections, 46 runs: 1 to 4 s each on 4 vCPUs, summing to 1.7 min.", "Its runs, timed or not, include those on the perfect crystal, and the semilocal search for the defect's structures."]}}